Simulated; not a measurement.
{"formula": "Cd2UWO8", "space_group": "Cmmm", "property": "refractive index and optical absorption", "method": {"name": "r²SCAN by independent particles, moved to HSE06's gap, without excitons, local fields, phonons or spin–orbit coupling", "program": "dft", "known_error": "In our tests on 54 crystals with direct gaps over 1.2 eV, it missed the refractive index measured below the gap by 3% on average, while Abbe numbers were about a quarter too high, and absorption near the edge was often only half the measured."}, "notes": ["The onsets share the error of HSE06's gap. In our three tests on gaps that end in an empty f level, HSE06 without spin–orbit coupling lay 0 to 1.1 eV above the measured optical gap.", "Coordinates of k are in the reciprocal axes of the conventional cell.", "The remaining notes are on the crystal's structure and ground state.", "Where empty 5f levels set the gap, that in r²SCAN can be far narrower than a hybrid functional's, and we haven't tested it against measurement.", "With spin–orbit coupling a gap in r²SCAN is usually too narrow, so it needn't be nearer the real one than the gap without."], "caution": "Some of these results are doubtful; see the notes after them.", "values": {"refractive_index_at_long_wavelengths": 2.17, "electronic_permittivity": 4.73, "refractive_index_at_589_nm": 2.25, "refractive_index_at_589_nm_by_polarisation": {"along a": 2.34, "along b": 2.02, "along c": 2.38}, "birefringence_at_long_wavelengths": 0.312, "birefringence_at_589_nm": 0.356, "abbe_number": 21, "onset_of_direct_absorption_at_1_per_μm_eV": 3.74, "onset_above_band_gap_eV": 0.41, "onset_of_direct_absorption_at_10_per_μm_eV": 4.19, "direct_absorption_at_589_nm_per_μm": 0, "efficiency_of_an_ideal_solar_cell_0.5_μm_thick_by_direct_absorption_percent": 0.6}, "structure": {"cell": {"a": 6.883, "b": 7.173, "c": 6.566}, "sites": [["Cd", "4k", 0, 0, 0.2632], ["U", "2b", 0.5, 0, 0], ["W", "2c", 0.5, 0, 0.5], ["O", "4g", 0.2194, 0, 0], ["O", "4h", 0.2294, 0, 0.5], ["O", "8n", 0, 0.3242, 0.2713]], "relaxed_in": "r²SCAN", "starting_structure": "a calculated one from the Alexandria database"}, "ground_state": {"method": "r²SCAN", "program": "dft", "energy_above_hull_meV_per_atom": 64, "magnetic_order": "none"}, "notes_on_the_results": {"notes": ["Every transition is moved up by 1.55 eV, which makes the least direct gap 3.48 eV, as in HSE06. The band gap in HSE06 is 3.32 eV, and without phonons nothing is absorbed between the two.", "The transition across r²SCAN's least direct gap, at a point near k = (0, 0, 0.15), is forbidden or nearly so: its Kane energy 2|p|²/m is under 0.01 eV. The first transition at that point whose mean Kane energy is 1 eV or more lies 1.83 eV higher.", "Some polarisation reaches 1 per μm at 3.51 eV, and each has done so by 3.84 eV. But they don't all reach it at once until 4.01 eV. By axis, it is first reached at 3.83 eV along a, 3.69 eV along b and 3.51 eV along c.", "Up to 10 eV, the mean ε₂, smoothed by 0.1 eV, has peaks of 3.1 at 4.4 eV, 3.7 at 4.9 eV and 7.6 at 6.5 eV.", "With an empty 5f shell, the real absorption can begin far under HSE06's gap. UO₃'s begins about 1 eV under it (Wei et al., Chem. Sci. 16, 6744, 2025), and uranyl salts absorb from 2.5 eV (Skrodzki et al., Sci. Rep. 8, 11629, 2018), though our HSE06 gives UO₂F₂ a gap of 5.0 eV. If p, d or f levels of uranium and W form a band edge, spin–orbit coupling mixes them, which can brighten a weak or forbidden transition, though not one that parity forbids, and can shrink the spread between polarisations. r²SCAN misplaces the f levels of uranium, so the transitions from or to them are unreliable.", "Spin–orbit coupling, which is left out, narrows the least direct gap by 0.23 eV, and may move the onsets by as much."]}, "run_times": {"this_property": ["HSE06 single point with band energies (12 atoms, 64 k-points, bands at 3 k-points): 58 s on 16 vCPUs (Intel Xeon).", "r²SCAN single point with independent-particle optics (12 atoms, 96 k-points, 48-point k-mesh for the optics, 111 bands, k·p interpolation between the k-points): 78 s on 4 vCPUs (Intel Xeon).", "r²SCAN single point with independent-particle optics (12 atoms, 96 k-points, 1 k-point for the optics, 35 empty bands): 26 s on 4 vCPUs (Intel Xeon).", "Together these used 22 vCPU-minutes."]}}